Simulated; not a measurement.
{"formula": "CsCaF3", "space_group": "Pm-3m", "property": "point defect", "of": {"defect": "interstitial F"}, "method": {"name": "HSE06 supercell at one k-point, with the atoms held where r²SCAN left them after a search in PBEsol, and corrected for its size", "program": "VASP 6.6.1, with our DFT code for the band gap and the permittivities, and pydefect 0.10.1 for the correction"}, "notes": ["Charges from +1 to −1 were calculated, in a supercell of 50 atoms whose images lie 10.1 Å apart. There, at one mean-value k-point, away from Γ, VASP relaxed eleven defect structures with PBEsol, and then, with r²SCAN, the best at each charge that the defect held. A relaxation stops, often at its first step in the second functional, once it is predicted to gain under 4 meV more in the first or 8 meV in the second, and that gain is counted. One that runs out of steps may have up to 50 meV left. The size correction (after Kumagai and Oba) uses a static permittivity of 8.1.", "Each charge's spin was chosen at a k-point that splits degenerate levels, and in PBEsol unless another came close there, so a higher one may be the true one. Only its likeliest places were calculated, so a lower one may have been missed. Only the nearest neighbours are listed, so longer bonds may be left out.", "The remaining notes are on the crystal's structure and ground state.", "The gap of a halide in r²SCAN is typically 25 to 35% too narrow, by our tests."], "caution": "Some of these results are doubtful; see the notes after them.", "structure": {"cell": {"a": 4.517}, "sites": [["Cs", "1a", 0, 0, 0], ["Ca", "1b", 0.5, 0.5, 0.5], ["F", "3c", 0, 0.5, 0.5]], "relaxed_in": "r²SCAN", "starting_structure": "a calculated one from the Materials Project"}, "values": {"host_band_gap_eV": 9.24, "stable_charges": [1, 0, -1], "transition_levels": [{"charges": "+1/0", "above_valence_band_eV": 0.27, "below_conduction_band_eV": 8.97}, {"charges": "0/-1", "above_valence_band_eV": 2.65, "below_conduction_band_eV": 6.59}]}, "ground_state": {"method": "r²SCAN", "program": "our DFT code", "energy_above_hull_meV_per_atom": 0, "magnetic_order": "none"}, "notes_on_the_results": {"notes": ["VASP then ran HSE06 on three of the defect's structures and on the perfect cell, with the atoms held. Those are the states that were stable in r²SCAN or might become so, and the hybrid hasn't tested any other charge. The valence-band top is the perfect cell's highest level, moved by r²SCAN's step from its k-point to the true top, and the gap of 9.2 eV is HSE06's by our DFT code.", "As the Fermi level rises through the gap, the defect's charge goes from +1 to 0, then −1. (+1/0) lies 0.27 eV above the valence-band top and 8.97 eV below the conduction-band bottom. (0/−1) lies 2.65 eV above the valence-band top and 6.59 eV below the conduction-band bottom.", "Counting from the valence-band top, the study from r²SCAN's energies, in the same gap, has (+1/0) at 0.61 eV; (0/−1) at 2.71 eV.", "At a charge of −1, it has 2 Ca at 2.32 Å, 3 F at 2.41 to 2.73 Å and 2 Cs at 2.70 Å, and one F atom has moved 1.2 Å away from it. At a charge of 0, with one unpaired electron and 96% of the atoms' spin on two F, it has 1 F at 1.91 Å, and one F atom has moved 1.0 Å away from it. At a charge of +1, it has 2 F at 1.72 to 1.78 Å.", "At a charge of +1, HSE06 leaves a force of 1.1 eV/Å, net of any in the perfect cell, on an atom, so that state might gain up to some tenths of an eV by relaxing.", "In r²SCAN another spin lay about as low at a charge of +1. The hybrid wasn't run with that spin, so such a charge may be more stable than it seems here.", "In the study in r²SCAN, the last hole at a charge of +1 is bound hardly more deeply, if at all, than one that traps itself in the perfect crystal, which gains 1.48 eV with its self-interaction avoided. So it may belong or pass to the host, and that charge may not be stable. HSE06 often makes so wide a gap too narrow, by a few tenths of an eV or, in the widest, by over 2 eV, so levels may lie further from one edge or both than is given, and one just inside the true gap may be missed."], "on_the_method": {"known_error": "This sort of defect wasn't checked systematically, but donors' levels deeper than 0.1 eV were 0.3 eV from measured ones on average, and anion vacancies' 0.5 eV."}}, "run_times": {"this_property": ["Our DFT code, r²SCAN single point (5 atoms, 5×5×5 k-mesh): 4 s on 4 vCPUs (Intel Xeon).", "Our DFT code, HSE06 single point with band energies (5 atoms, 54 k-points, bands at 1 k-point): 6 s on 16 vCPUs (AMD EPYC).", "Our DFT code, r²SCAN single point with band energies (5 atoms, 256 k-points, bands at 4 k-points): 5 s on 4 vCPUs (Intel Xeon).", "Our DFT code, r²SCAN DFPT Γ-point phonons, permittivity and Born charges with their ground state (5 atoms, 5×5×5 k-mesh, further k-points of its own for the field's response): 15 s on 4 vCPUs (AMD EPYC).", "pydefect, finite-size charge corrections, 14 runs: 1 to 3 s each on 4 vCPUs, summing to 20 s.", "Its runs, timed or not, include those on the perfect crystal, and the semilocal search for the defect's structures."]}}